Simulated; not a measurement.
{"formula": "CsMoHP2O9", "space_group": "P2_1/c", "property": "Bader charges", "method": {"name": "r²SCAN, with Bader's analysis of the density", "program": "our DFT code", "known_error": "In our tests on over 100 crystals, our DFT code's and VASP's mean charges of an element differed by 0.01 e in the median, and by about 0.3 e at most, in perchlorates, where our DFT code's match a calculation with all the electrons."}, "notes": ["Sites are numbered by element in the order of the structure's list, and are given only where an element's atoms differ by 0.05 e or more.", "A Bader charge is not an oxidation state: in a salt it's usually smaller, and in an alloy it also counts how the atoms share the space.", "Our own script averages the atoms' charges, and gives any maximum of the density on a bond between two like atoms of a non-metal or metalloid to those atoms.", "The remaining notes are on the crystal's structure and ground state.", "In a wide-gap oxide of Ti, V, Nb, Ta, Mo or W, the gap in r²SCAN is typically 0 to 15% below the measured edge of absorption, by our tests."], "values": {"mean_charges_e": {"Cs": 0.94, "Mo": 2.84, "H": 0.68, "P": 3.88, "O": -1.36}, "charges_of_unlike_sites_e": {"O1": -1.45, "O2": -1.53, "O3": -1.6, "O4": -0.83, "O5": -0.86, "O6": -1.51, "O7": -1.45, "O8": -1.53, "O9": -1.49}, "mean_basin_volumes_Å3": {"Cs": 37.8, "Mo": 9.1, "H": 1.2, "P": 2.9, "O": 17.1}}, "structure": {"cell": {"a": 6.274, "b": 14.143, "c": 9.977, "beta": 99.82}, "sites": [["Cs", "4e", 0.1939, 0.1627, 0.3535], ["Mo", "4e", 0.2992, 0.044, 0.724], ["H", "4e", 0.3019, 0.7331, 0.8839], ["P", "4e", 0.1826, 0.5952, 0.7036], ["P", "4e", 0.3919, 0.628, 0.4748], ["O", "4e", 0.0141, 0.0333, 0.785], ["O", "4e", 0.1738, 0.6937, 0.7547], ["O", "4e", 0.1882, 0.5963, 0.5438], ["O", "4e", 0.2384, 0.5174, 0.0765], ["O", "4e", 0.2653, 0.1584, 0.6714], ["O", "4e", 0.3501, 0.5886, 0.3329], ["O", "4e", 0.3814, 0.5378, 0.7702], ["O", "4e", 0.4051, 0.0973, 0.9331], ["O", "4e", 0.3874, 0.7378, 0.4702]], "relaxed_in": "r²SCAN", "starting_structure": "a measured one from the Crystallography Open Database"}, "ground_state": {"method": "r²SCAN", "program": "our DFT code", "energy_above_hull_meV_per_atom": 0, "magnetic_order": "none"}, "notes_on_the_results": {"notes": ["The basins leave out 5% of the cell, where the density is under 0.001 electrons per bohr³."]}, "run_times": {"this_property": ["Our DFT code, r²SCAN single point with Bader charges (56 atoms, 48 k-points): 53 s on 16 vCPUs (AMD EPYC)."]}}